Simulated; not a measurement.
{"formula": "MgCoAs", "space_group": "Pnma", "property": "magnetic ground state among collinear orders", "method": {"name": "r²SCAN", "program": "our DFT code", "known_error": "On metals of V to Ni other than oxides and halides in our tests, it told rightly whether a magnet has a net moment or is an antiferromagnet in 82 of 96, made strong magnets' net moments 14% too large on average, and gave moments to 13 of 22 that have no magnetic order. Its competing phases and elements may have used any of our builds. Put on one zero, their energies agreed within 0.13 meV per atom in nine of ten, but about one magnetic run in fifty ended in another state."}, "notes": ["The moments are spins alone, and a site's is that within a sphere whose radius is about 0.4 of its atom's shortest bond.", "r²SCAN puts the magnetic metals Cr, Fe and Co too low in energy beside many of their compounds, so one that has been made can seem unstable, most of all where that element is among its competing phases.", "Plain r²SCAN's moments in the antiferromagnetic metals that we tested were about right where the measured ones are large, but 1 to 2 μB too high where those are about 2 μB or less. Plain r²SCAN also gives moments, small or large, to many metals that have no magnetic order."], "caution": "Some of these results are doubtful; see the notes after them.", "structure": {"cell": {"a": 6.461, "b": 3.953, "c": 6.887}, "sites": [["Mg", "4c", 0.0045, 0.25, 0.1832], ["Co", "4c", 0.144, 0.25, 0.5558], ["As", "4c", 0.2829, 0.25, 0.8808]], "relaxed_in": "r²SCAN", "starting_structure": "a calculated one from the Alexandria database"}, "values": {"magnetic_order": "antiferromagnetic", "kind_of_order_is_decided_in_this_method": true, "net_moment_μB_per_formula_unit": 0.0, "site_moments_μB": {"Co": [0.89, -0.89]}, "list_of_orders": [{"order": "the ground state's order (spins opposed in none of the Co–Co pairs at 2.84 Å, all at 4.17 Å and all at 4.19 Å)", "energy_meV_per_magnetic_atom": -14.1}, {"order": "spins opposed in none of the Co–Co pairs at 2.84 Å, half at 4.17 Å and half at 4.19 Å", "energy_meV_per_magnetic_atom": -3.0}, {"order": "parallel spins (0.6 μB on Co)", "energy_meV_per_magnetic_atom": 0}, {"order": "spins opposed in half of the Co–Co pairs at 2.84 Å, half at 4.17 Å and none at 4.19 Å (0.7 μB on Co)", "energy_meV_per_magnetic_atom": 19.9}, {"order": "spins opposed in all of the Co–Co pairs at 2.84 Å, half at 4.17 Å and half at 4.19 Å (0.6 μB on Co)", "energy_meV_per_magnetic_atom": 23}]}, "ground_state": {"method": "r²SCAN", "program": "our DFT code", "energy_above_hull_meV_per_atom": 131}, "repeats": [{"of": "relaxation and ground state", "report": ["VASP relaxed MgCoAs again in r²SCAN, from our DFT code's structure but with its own starting spins, with VASP's own PAW files and energies of the elements. Our DFT code's values are in brackets.", "It has space group Pnma, with a = 6.446 Å (6.461 Å), b = 3.951 Å (3.953 Å), c = 6.878 Å (6.887 Å), and no atom shifted by more than 0.006 Å within the cell.", "Formation energy: −0.363 eV per atom (−0.356).", "Volume: 14.59 Å³ per atom (14.66).", "Gap: 0.00 eV (0.00).", "Net moment: 0.00 μB per formula unit (0.00).", "Largest site moment: 0.87 μB (0.89).", "Magnetism: antiferromagnetic, with no net moment. Spins are parallel out to 3.95 Å, and opposed in all of the Co–Co pairs at 4.19 Å and in none at 5.05 Å. The spins form (100) layers 1.4 to 1.9 Å apart, two up and two down. The moments within atomic spheres, whose radii are about 0.4 of each atom's shortest bond and so grow with it, are Co ±0.87 μB.", "This is the lowest state found from 15 collinear starts. On the structure relaxed from parallel spins, rougher runs with fewer k-points give the states these energies in meV per Co, by the share of Co–Co pairs that are opposed: this order (none at 2.83 Å, all at 4.17 Å and all at 4.19 Å), −13.6; none at 2.83 Å, half at 4.17 Å and half at 4.19 Å, −2.7; parallel (0.6 μB on Co), 0; half at 2.83 Å, half at 4.17 Å and all at 4.19 Å (0.7 μB on Co), +7.4; all at 2.83 Å, half at 4.17 Å and half at 4.19 Å (0.6 μB on Co), +23. With each relaxed and with the full k-points, this state lies 15.7 meV per Co below parallel spins. The list leaves out further states, from +12.0 up."], "run_times": {"this_calculation": ["VASP, r²SCAN single point, 2 runs (12 atoms, light settings): 2.8 min (45 k-points, spin-polarised) and 5.2 min (180 k-points) on 4 vCPUs (AMD EPYC).", "VASP, r²SCAN single point, 17 runs (spin-polarised): from 3.4 min (12 atoms, 180 k-points, light settings) to 37 min (24 atoms, 96 k-points, light settings) on 16 vCPUs, summing to 3.8 h.", "The learned potential PET-OMat, finite-difference Hessian to precondition DFT's relaxation, 3 runs (12 atoms): 12 to 13 s each on 4 vCPUs (AMD EPYC), summing to 38 s.", "VASP, r²SCAN relaxation, 3 runs (12 atoms, 128 k-points, spin-polarised): from 11 min (3 steps) to 20 min (4 steps) on 16 vCPUs, summing to 43 min.", "VASP, r²SCAN single point with band energies (12 atoms, 240 k-points, bands at 195 k-points, spin-polarised): 23 min on 32 vCPUs (AMD EPYC).", "Together these used 85 vCPU-hours."]}}], "notes_on_the_results": {"notes": ["By their coarse meshes of k-points, the list's energies can be several meV off.", "Another structure of this formula, one from Alexandria in space group P4/nmm, lies 26 meV per atom below the crystal.", "Spins are parallel out to 3.95 Å, and opposed in all of the Co–Co pairs at 4.20 Å and in none at 5.07 Å. The spins form (100) layers 1.4 to 1.9 Å apart, two up and two down.", "This is the lowest state found from 14 collinear starts. The list's distances and energies, per Co, are from rougher runs with fewer k-points, on the structure relaxed from parallel spins. With the two compared states relaxed and with the full k-points, this state lies 16.3 meV per Co below parallel spins. The list leaves out further states, from +20 up."]}}